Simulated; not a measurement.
{"material": "amorphous Ge₄₄Sb₂₀Te₃₀Se₆", "nominal_atomic_percent": {"Ge": 44.0, "Sb": 20.0, "Se": 6.0, "Te": 30.0}, "how_its_cells_were_made": "A learned potential (a NEP) cooled 6 melts of about 100 atoms (starting temperature 1200 K) at 0.7 K/ps, under 0.3 GPa, and another, PET-MAD, annealed them. VASP, in r²SCAN+rVV10 without spin, then relaxed each glass's atoms and volume at 0 K. The melts were cooled under a load, which was chosen to bring six trial glasses near their measured densities. So fast a quench leaves more disorder than a real glass has, and the composition may really crystallise or unmix.", "cell": "Number 1 of 6. One cell's values scatter about the glass's.", "atoms_in_the_cell": {"Ge": 44, "Sb": 20, "Se": 6, "Te": 30}, "structure": {"method": "A learned potential's quench, last relaxed in r²SCAN+rVV10 by our DFT code.", "cubic_cell_side_angstrom": 14.447, "positions_angstrom": {"Ge": [[3.66, 11.86, 8.69], [11.5, 12.93, 11.01], [0.12, 5.06, 8.82], [2.03, 2.34, 1.06], [1.0, 6.47, 0.73], [13.02, 1.84, 7.72], [0.76, 7.81, 2.84], [1.19, 14.13, 10.47], [1.94, 9.62, 5.9], [6.39, 9.31, 11.0], [12.8, 8.71, 10.63], [2.21, 2.29, 7.03], [9.05, 4.02, 3.0], [9.03, 12.59, 11.35], [3.91, 13.04, 6.47], [10.72, 0.79, 4.56], [7.36, 5.48, 11.25], [9.36, 10.92, 4.52], [5.9, 0.29, 11.5], [6.95, 7.02, 2.74], [2.2, 4.62, 2.24], [7.66, 3.81, 4.97], [11.66, 10.17, 7.42], [5.99, 9.46, 5.8], [11.01, 7.84, 3.37], [9.03, 3.54, 7.04], [12.49, 13.79, 3.5], [9.32, 6.33, 2.26], [5.29, 4.31, 12.13], [6.42, 11.98, 14.07], [5.34, 8.13, 12.94], [3.45, 3.26, 10.46], [13.0, 11.66, 12.55], [13.96, 1.46, 10.03], [0.92, 3.49, 10.55], [6.15, 9.4, 2.77], [5.84, 3.4, 0.08], [12.78, 6.34, 9.89], [11.91, 2.17, 1.09], [14.43, 10.58, 10.84], [5.84, 11.51, 9.89], [0.19, 8.65, 14.04], [14.31, 1.59, 3.9], [8.12, 2.76, 1.04]], "Sb": [[0.25, 4.6, 12.89], [6.7, 6.32, 5.35], [11.52, 3.14, 3.58], [4.97, 5.26, 1.83], [14.25, 13.22, 14.32], [10.61, 5.69, 8.34], [12.86, 4.36, 6.89], [9.45, 3.89, 10.47], [8.06, 0.05, 1.48], [10.73, 6.1, 0.04], [11.63, 10.11, 1.88], [13.11, 5.31, 1.58], [14.2, 1.85, 14.06], [0.8, 12.06, 8.78], [10.14, 3.3, 13.85], [12.12, 9.19, 13.19], [5.06, 4.04, 4.46], [13.21, 6.63, 4.2], [8.25, 12.62, 6.3], [4.17, 1.38, 14.01]], "Se": [[7.42, 13.38, 9.65], [10.76, 9.33, 9.54], [1.81, 13.54, 12.71], [12.36, 4.95, 11.82], [11.75, 11.42, 4.23], [4.94, 12.47, 12.1]], "Te": [[10.48, 1.11, 7.22], [9.65, 8.49, 5.53], [2.14, 6.43, 8.1], [8.13, 0.54, 4.33], [0.05, 0.24, 6.25], [12.33, 12.68, 8.52], [7.31, 2.82, 8.92], [2.96, 7.87, 4.24], [3.57, 6.31, 12.26], [1.86, 0.29, 2.69], [6.91, 7.28, 9.4], [11.12, 14.01, 1.13], [8.5, 10.73, 2.05], [4.34, 1.08, 5.88], [5.03, 13.88, 1.37], [7.7, 10.22, 7.8], [5.81, 12.11, 4.89], [8.38, 0.15, 12.88], [0.16, 10.25, 1.88], [4.07, 4.39, 8.11], [2.07, 12.0, 4.83], [7.56, 6.84, 13.52], [3.92, 9.43, 7.66], [1.9, 9.59, 12.24], [11.78, 1.1, 11.43], [8.5, 10.19, 12.35], [1.24, 3.82, 4.8], [3.48, 0.72, 9.56], [14.15, 8.73, 7.02], [4.73, 9.81, 0.48]]}}, "density": {"method": "The volume that VASP's r²SCAN+rVV10 gave after the learned potential's quench.", "known_error": "It was about 4% under the measured density in 32 chalcogenide glasses and films.", "g_per_cm3": 5.47}, "thermal_conductivity": {"method": "Calculated by the harmonic theory of Allen and Feldman, in r²SCAN+rVV10 without spin, by our plane-wave PAW DFT code. That relaxed the cell's atoms again at its volume, to 0.003 eV/Å, and found its force constants by perturbation theory, at 300 eV and Γ. They were interpolated to 4×4×4 wavevectors. The long-ranged forces of the Born charges are left out in this cell, where the filled and empty levels at that k-point, which may be a defect's, lie within 0.5 eV, and the levels there are smeared by 0.05 eV. A mode's diffusivity sums its couplings to the others by the heat flux, and we gave that sum's delta function a Gaussian's standard deviation of 0.35 meV, which is four spacings of the lower half of the modes. The modes have Bose–Einstein statistics, and the structure is frozen at every temperature. Anharmonicity, the long free paths of sound waves, any electrons' heat and a film's interfaces are left out.", "known_error": "It usually reads low, and it failed its check on changes. For about 35 chalcogenide glasses and films at room temperature, it gave a median of about 0.75 of the measured value, and 0.6 to 1.15 for eight in ten. Most bulk selenides read about 0.7, as did Ge₂Sb₂Te₅, the best-measured film, while one laboratory's films and two Te-rich glasses mostly read high. It followed the changes among bulk Ge–Ga–Se glasses, but among like tellurides it did worse than assuming none. Other temperatures are unchecked, and many such glasses soften or crystallise below 600 K.", "at_300_k_w_per_m_k": 0.174, "along_x_y_and_z_at_300_k_w_per_m_k": [0.175, 0.177, 0.169], "by_temperature_w_per_m_k": {"100 K": 0.16, "150 K": 0.168, "200 K": 0.172, "250 K": 0.173, "300 K": 0.174, "400 K": 0.175, "500 K": 0.175, "600 K": 0.175}}, "run_times": ["r²SCAN+rVV10 relaxation, perturbation theory and Allen–Feldman sums in our DFT code (100 atoms): 954 s on 16 vCPUs (AMD EPYC)."]}